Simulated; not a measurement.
{"formula": "AgMoTeO6", "space_group": "P-31c", "property": "electronic permittivity and Born charges", "method": {"name": "HSE06 perturbation theory, with the ions held, on the structure from r²SCAN, in its magnetic order and averaged over that order's domains", "program": "dft", "known_error": "In our tests of HSE06 on 15 magnetic insulators, beside four in which it gave no value or didn't finish, the electronic permittivity was typically 6% from the measured one, and no crystal's mean error was much over 10%, except in two compounds of Eu, whose values were 20 and 51% too high, but no tested crystal had a moment on a 4d or 5d metal."}, "notes": ["The indices and the reflectance, at normal incidence, hold well below the gap and above the vibrations, and the polarisability is by Clausius and Mossotti's relation. A single permittivity is a mean over directions, and the single index and the reflectance follow from the mean electronic permittivity. The principal indices are listed lowest first, and the birefringence is their spread.", "Tensors have x along a and y in the plane of a and b, and a Born tensor is that of the atom at its site's listed position, with a row for each direction of the field.", "The structure's stability wasn't tested in HSE06.", "The values leave out spin–orbit coupling.", "The remaining notes are on the crystal's structure and ground state.", "r²SCAN can choose the wrong magnetic order, or give one to a crystal that really has none."], "caution": "Some of these results are doubtful; see the notes after them.", "values": {"electronic_permittivity": 5.09, "refractive_index": 2.26, "principal_refractive_indices": [1.915, 2.408, 2.408], "birefringence": 0.492, "reflectance_below_the_gap": 0.149, "electronic_polarisability_Å3_per_formula_unit": 16.7, "electronic_permittivity_tensor": [[5.8, 0, 0], [0, 5.8, 0], [0, 0, 3.67]], "born_charges_e": [{"site": "Ag", "mean": 1.46, "tensor": [[1.42, -0.01, 0], [0.01, 1.42, 0], [0, 0, 1.54]]}, {"site": "Mo", "mean": 5.29, "tensor": [[6.07, 0, 0], [0, 6.07, 0], [0, 0, 3.72]]}, {"site": "Te", "mean": 5.04, "tensor": [[6.35, 0, 0], [0, 6.35, 0], [0, 0, 2.43]]}, {"site": "O", "mean": -1.97, "tensor": [[-2.98, -0.67, 0.79], [-0.46, -1.64, -0.02], [0.56, -0.17, -1.28]]}]}, "structure": {"cell": {"a": 5.282, "c": 10.011}, "sites": [["Ag", "2b", 0, 0, 0], ["Mo", "2c", "1/3", "2/3", 0.25], ["Te", "2d", "2/3", "1/3", 0.25], ["O", "12i", 0.0016, 0.391, 0.6415]], "relaxed_in": "r²SCAN", "starting_structure": "a calculated one from the Alexandria database"}, "ground_state": {"method": "r²SCAN", "program": "dft", "energy_above_hull_meV_per_atom": 118, "magnetic_order": "antiferromagnetic", "kind_of_order_is_decided_in_this_method": false}, "notes_on_the_results": {"notes": ["Where the gap without exact exchange is narrow or closed, as it is here, HSE06's electronic permittivity can be far off.", "The remaining notes are on the crystal's structure and ground state.", "The magnetic order is undecided, since the states that were compared may fill their orbitals differently.", "In its magnetic order, a distortion shifts atoms by up to 0.02 Å, which is averaged out in the structure that is given.", "Without a U, the gap in r²SCAN of a compound with moments on an open d shell can be several times too narrow."]}, "run_times": {"this_property": ["HSE06 single point (36 atoms, 16 k-points, spin-polarised): 1.8 min on 16 vCPUs (Intel Xeon).", "HSE06 DFPT permittivity and Born charges with their ground state (36 atoms, 16 k-points, further k-points of its own for the field's response, spin-polarised): 23 min on 32 vCPUs (Intel Xeon).", "Together these used 13 vCPU-hours."]}}